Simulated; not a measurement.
{"formula": "C10H18O2", "space_group": "P2_1", "property": "relaxed structure and formation energy", "method": {"name": "r²SCAN+rVV10", "program": "dft", "known_error": "On molecular and organic crystals with hydrogen in our tests, none with a Hubbard U, it put 14 formation energies 0.1 eV per atom below their measured enthalpies, and made volumes 5% too small, on average. Its competing phases and elements may have used any of our builds. Put on one zero, their energies agreed within 0.13 meV per atom in nine of ten, but about one magnetic run in fifty ended in another state."}, "notes": ["The hull is built from a list of measured and predicted phases of these elements, in the same method. Most of those were relaxed by a learned potential and then loosely by DFT, which in a few left the potential's cell as it was.", "The formation energy leaves out zero-point energy, which matters with so much hydrogen.", "The cohesive energy is relative to free atoms, and not to free molecules.", "An organic compound can lie far above the hull and still keep, since its bonds change only over high barriers.", "The groups are judged by their atoms' distances, and leave out bonds to metals.", "A label such as C1 counts that element's sites, in the structure's order.", "The formation energy is relative to graphite, H₂ molecules and O₂ molecules.", "Our list of phases has no other structure of this formula, so none was compared.", "In a crystal of molecules, the gap in r²SCAN+rVV10 was typically 35 to 45% narrower than by G₀W₀ in our tests."], "values": {"formation_energy_eV_per_atom": -0.275, "energy_above_hull_meV_per_atom": 89, "cohesive_energy_eV_per_atom": 4.44, "band_gap_eV": 4.12, "gap_is_direct": false, "least_direct_gap_eV": 4.15, "density_g_per_cm3": 1.23, "volume_Å3_per_atom": 7.65, "magnetic_order": "none", "covalent_groups_of_non_metals_per_formula_unit": {"C10H18O2": 1}, "dimensions_of_bonding": 0, "is_polar": true, "nearest_neighbours_Å": {"H–O": 0.97, "C–H": 1.09, "C–O": 1.23}, "neighbours": {"C1": "1 O at 1.23 Å and 2 C at 1.49 and 1.51 Å", "C2": "1 O at 1.43 Å and 3 C (2 at 1.52 and 1 at 1.55 Å)", "C3 and C5": "1 H at 1.10 Å and 3 C at 1.51 to 1.55 Å", "C4, C9 and C10": "2 H at 1.09 to 1.10 Å (107° apart) and 2 C at 1.52 Å (C–C–C 110 to 112°)", "C6, C7 and C8": "3 H at 1.09 to 1.10 Å and 1 C at 1.49 to 1.52 Å", "H1, H2, H3, H5, H6, H7, H8, H9, H10, H11, H12, H13, H14, H15, H16, H17 and H18": "1 C at 1.09 to 1.10 Å", "H4": "1 O at 0.97 Å, facing 1 O at 1.88 Å (O–H···O 147°)", "O1": "1 H at 0.97 Å and 1 C at 1.43 Å", "O2": "1 C at 1.23 Å"}, "lowest_mixture_of_other_formulas": [{"formula": "CH4", "space_group": "I-43m", "share_of_atoms": 0.583, "formation_energy_eV_per_atom": -0.258, "structure_is_from": "the Materials Project"}, {"formula": "C", "share_of_atoms": 0.217}, {"formula": "H2O", "space_group": "R-3", "share_of_atoms": 0.2, "formation_energy_eV_per_atom": -1.067, "structure_is_from": "the Materials Project"}], "energy_above_that_mixture_meV_per_atom": 89}, "structure": {"cell": {"a": 5.264, "b": 9.515, "c": 9.166, "beta": 91.13}, "sites": [["C", "2a", 0.1088, 0, 0.2493], ["C", "2a", 0.1672, 0.2248, 0.3932], ["C", "2a", 0.1798, 0.2219, 0.1121], ["C", "2a", 0.2231, 0.4506, 0.2512], ["C", "2a", 0.2408, 0.1411, 0.2547], ["C", "2a", 0.2535, 0.1459, 0.5301], ["C", "2a", 0.2718, 0.1402, 0.9803], ["C", "2a", 0.2655, 0.8695, 0.2436], ["C", "2a", 0.2899, 0.3699, 0.39], ["C", "2a", 0.3014, 0.3673, 0.1177], ["H", "2a", 0.0276, 0.7341, 0.8957], ["H", "2a", 0.0184, 0.4702, 0.2461], ["H", "2a", 0.1801, 0.0376, 0.9693], ["H", "2a", 0.1783, 0.6616, 0.6459], ["H", "2a", 0.1572, 0.7838, 0.194], ["H", "2a", 0.1651, 0.0422, 0.5369], ["H", "2a", 0.201, 0.2064, 0.6261], ["H", "2a", 0.2294, 0.4267, 0.4872], ["H", "2a", 0.2347, 0.1988, 0.8796], ["H", "2a", 0.2515, 0.4235, 0.0168], ["H", "2a", 0.3172, 0.5531, 0.2531], ["H", "2a", 0.31, 0.8396, 0.357], ["H", "2a", 0.4456, 0.8864, 0.1898], ["H", "2a", 0.4464, 0.1235, 0.2602], ["H", "2a", 0.4597, 0.1321, 0.5321], ["H", "2a", 0.477, 0.1228, 0.9896], ["H", "2a", 0.4961, 0.3568, 0.3994], ["H", "2a", 0.509, 0.3545, 0.1192], ["O", "2a", 0.1024, 0.7462, 0.6045], ["O", "2a", 0.1242, 0.4939, 0.7487]], "relaxed_in": "r²SCAN+rVV10", "before_relaxation": {"source": "a measured one from the Crystallography Open Database", "space_group": "P2_1", "cell": {"a": 5.39, "b": 9.802, "c": 9.345, "beta": 90.94}, "sites": [["C", "2a", 0.113, 0, 0.2499], ["C", "2a", 0.1698, 0.2152, 0.3896], ["C", "2a", 0.1776, 0.2132, 0.1135], ["C", "2a", 0.2235, 0.436, 0.2516], ["C", "2a", 0.2404, 0.1366, 0.2529], ["C", "2a", 0.254, 0.1402, 0.5231], ["C", "2a", 0.2627, 0.136, 0.9837], ["C", "2a", 0.2721, 0.8738, 0.2487], ["C", "2a", 0.2853, 0.356, 0.387], ["C", "2a", 0.301, 0.3559, 0.1198], ["H", "2a", 0.0027, 0.7252, 0.8936], ["H", "2a", 0.0465, 0.4537, 0.2465], ["H", "2a", 0.1657, 0.0545, 0.9726], ["H", "2a", 0.166, 0.6667, 0.6228], ["H", "2a", 0.1749, 0.7977, 0.2155], ["H", "2a", 0.176, 0.0522, 0.5259], ["H", "2a", 0.2085, 0.1917, 0.606], ["H", "2a", 0.2285, 0.4072, 0.469], ["H", "2a", 0.2418, 0.1922, 0.9002], ["H", "2a", 0.255, 0.4069, 0.0344], ["H", "2a", 0.3092, 0.523, 0.2541], ["H", "2a", 0.3335, 0.8556, 0.3438], ["H", "2a", 0.4092, 0.8876, 0.1861], ["H", "2a", 0.4199, 0.1207, 0.2563], ["H", "2a", 0.4309, 0.1291, 0.5222], ["H", "2a", 0.4346, 0.1123, 0.9957], ["H", "2a", 0.4641, 0.347, 0.396], ["H", "2a", 0.48, 0.3453, 0.1212], ["O", "2a", 0.0924, 0.7386, 0.6077], ["O", "2a", 0.1102, 0.4902, 0.7503]]}}, "measured": ["Measured at 200 K: a = 5.390 Å, b = 9.802 Å, c = 9.345 Å and β = 90.94° (Journal of the American Chemical Society, 2008; COD 4108581). The relaxed volume is 7.0% smaller. In the measured cell, the relaxed fractional coordinates put every atom but H within 0.13 Å of its measured place, and every H within 0.30 Å. A measured place of H is often rough, above all where it was found with X-rays, which hardly see H and put it too near the atom that it is bonded to."], "notes_on_the_results": {"notes": ["DFT reaches this structure both by itself and after a learned potential has taken the relaxation's first steps. No distortion of lower symmetry was looked for, except any that an order of spins or orbitals brings, so the crystal may be unstable against one.", "Its volume ends 7% smaller than in the measured structure from which it began. The calculation leaves out thermal and zero-point expansion.", "The strongest bonds, judged by their lengths, form separate C₁₀H₁₈O₂ groups, and the shortest contact between those is H–H at 2.17 Å. Between atoms other than H it is C–O at 3.41 Å.", "No moments survive from a start with parallel spins.", "The band gap is indirect, from the zone-boundary point k = (0.5, 0.5, −0.5) to a point near k = (0.25, 0, −0.08). The least direct gap lies at the zone-boundary point k = (0.5, 0, 0). Here k is in the reciprocal axes of the conventional cell."]}, "run_times": {"relaxation_and_ground_state": ["The learned potential PET-MAD, first guess at the structure, which DFT may not use (60 atoms): 37 s on 4 vCPUs (AMD EPYC).", "r²SCAN+rVV10 single point, 2 runs (60 atoms, spin-polarised): 11 s (20 k-points) and 16 s (24 k-points) on 16 vCPUs.", "r²SCAN+rVV10 relaxation, 4 runs (60 atoms): from 13 s (16 k-points, 10 steps) to 70 s (24 k-points, 12 steps) on 16 vCPUs, summing to 2.6 min.", "r²SCAN+rVV10 single point with band energies, 2 runs (60 atoms, 24 k-points): 22 s (bands at 47 k-points) and 23 s (bands at 28 k-points) on 16 vCPUs (Intel Xeon).", "Together these used 63 vCPU-minutes."]}}